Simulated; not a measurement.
{"formula": "ScSiTe3", "space_group": "P-31m", "property": "point defect", "of": {"defect": "I on Te's site"}, "method": {"name": "HSE06 supercell at one k-point, with the atoms held where r²SCAN+rVV10 left them after a search in PBEsol, and corrected for its size", "program": "VASP 6.6.1, with our DFT code for the band gap and the permittivities, and pydefect 0.10.1 for the correction", "known_error": "Twenty donors' levels were 0.13 eV from measured ones on average, but the eight deeper than 0.1 eV were 0.3 off and the worst 1.2."}, "notes": ["Charges from +1 to −1 were calculated, in a supercell of 50 atoms whose images lie 10.0 Å apart. There, at one mean-value k-point, away from Γ, VASP relaxed ten defect structures with PBEsol, and then, with r²SCAN+rVV10, the best at each charge that the defect held. A relaxation stops, often at its first step in the second functional, once it is predicted to gain under 4 meV more in the first or 8 meV in the second, and that gain is counted. One that runs out of steps may have up to 50 meV left. The size correction (after Kumagai and Oba) uses a static permittivity of 7.0 to 15.7 by axis.", "Only the nearest neighbours are listed, so longer bonds may be left out.", "A shallow level's depth isn't the hybrid's own, since the model takes its mass and permittivity from the study in r²SCAN.", "The remaining notes are on the crystal's structure and ground state.", "Without spin–orbit coupling, a narrow gap in r²SCAN+rVV10 of a compound of Sb, Te, Hg or Tl can be too wide as well as too narrow.", "With spin–orbit coupling a gap in r²SCAN+rVV10 is usually too narrow, so it needn't be nearer the real one than the gap without."], "caution": "Some of these results are doubtful; see the notes after them.", "structure": {"cell": {"a": 7.023, "c": 7.161}, "sites": [["Sc", "2c", "1/3", "2/3", 0], ["Si", "2e", 0, 0, 0.1596], ["Te", "6k", 0.3433, 0, 0.2591]], "relaxed_in": "r²SCAN+rVV10", "starting_structure": "a guess, made by putting other elements into another crystal's structure, and relaxing or resizing it with learned potentials"}, "values": {"host_band_gap_eV": 1.24, "stable_charges": [1, 0], "transition_levels": [{"charges": "+1/0", "above_valence_band_eV": 1.19, "below_conduction_band_eV": 0.05, "kind": "shallow donor"}]}, "ground_state": {"method": "r²SCAN+rVV10", "program": "our DFT code", "energy_above_hull_meV_per_atom": 0, "magnetic_order": "none"}, "notes_on_the_results": {"notes": ["VASP then ran HSE06 on two of the defect's structures and on the perfect cell, with the atoms held. Those are the states that were stable in r²SCAN or might become so, and the hybrid hasn't tested any other charge. The valence-band top is the perfect cell's highest level, moved by r²SCAN's step from its k-point to the true top, and the gap of 1.2 eV is HSE06's by our DFT code. These values leave out spin–orbit coupling, which narrows the ground state's gap by 0.24 eV.", "As the Fermi level rises through the gap, the defect's charge goes from +1 to 0. (+1/0) is shallow: no deeper state of its electron was found, and a hydrogen-like model with a calculated band mass of 0.54 free-electron masses binds it by roughly 0.052 eV. No negative state was found to be stable in the gap.", "Counting from the valence-band top, the study from r²SCAN+rVV10's energies, in the same gap, has (+1/0) shallow, about 0.052 eV from the conduction-band bottom by a hydrogen-like model.", "At a charge of +1, it has 1 Si at 2.63 Å and 2 Sc at 3.09 Å, where Te had 1 Si at 2.51 Å and 2 Sc at 2.96 Å.", "At a charge of −1 the extra electrons spread widely from each of the search's usual starting structures that settled in PBEsol, whose conduction band lies too low. So four distorted starting structures were relaxed again at a k-point where that band lies 0.07 eV higher. None gave a settled structure with those electrons localised in the gap. A DX centre isn't ruled out."]}, "run_times": {"this_property": ["Our DFT code, r²SCAN single point, 2 runs (10 atoms): 10 s (150 k-points) and 14 s (4×4×4 k-mesh) on 4 vCPUs.", "Our DFT code, r²SCAN single point with band energies (10 atoms, 81 k-points, bands at 66 k-points): 8 s on 16 vCPUs (AMD EPYC).", "Our DFT code, r²SCAN single point with band energies, 4 runs (10 atoms): from 11 s (4×4×4 k-mesh, bands at 4 k-points) to 22 s (81 k-points, bands at 35 k-points) on 4 vCPUs, summing to 62 s.", "Our DFT code, HSE06 single point with band energies (10 atoms, 4×4×4 k-mesh, bands at 4 k-points): 1.7 min on 16 vCPUs (AMD EPYC).", "Our DFT code, r²SCAN DFPT Γ-point phonons, permittivity and Born charges with their ground state (10 atoms, 81 k-points, further k-points of its own for the field's response): 59 s on 16 vCPUs (AMD EPYC).", "pydefect, finite-size charge corrections, 10 runs: 2 to 3 s each on 4 vCPUs (AMD EPYC), summing to 22 s.", "Its runs, timed or not, include those on the perfect crystal, and the semilocal search for the defect's structures."]}}